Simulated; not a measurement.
{"property": "binding energies and charge levels of a defect pair", "host": "4H-SiC", "formula": "SiC", "space_group": "P6_3mc", "defect": "C on a site of Si next to an interstitial F", "symbol": "C_Si–F_i", "method": "The defects' values and the gaps are calculated by DFT, and not measured. The main ones are the hybrid HSE06's, with r²SCAN's beside them where those were obtained. The program is the DFT code, a plane-wave PAW code, at 420 eV, with one mean-value k-point in each supercell. In every functional the cell is held at r²SCAN's lattice, and the host's sites and the distances between them are r²SCAN's. At each charge r²SCAN relaxed many starts in the small cell (sites, bonds made or broken, spins and random moves), and the best of those in the main cell. HSE06 then relaxed the best few at the charges that might be stable, with further starts where a carrier might settle on one atom. In the main cell the lowest states' energies add r²SCAN's change from that k-point to a 2×2×2 mesh. Charged cells have Kumagai and Oba's correction (Phys. Rev. B 89, 195205), by our own code, with the static permittivity. Band edges are the perfect crystal's in the same functional, a hybrid's from a coarse mesh plus r²SCAN's change to a fine one, and they aren't shifted to the measured gap. As a check of the size, r²SCAN's lowest structures were relaxed again in the large cell. There is no spin–orbit coupling, dispersion term or vibrational energy. Each run's spin is collinear and fixed. Open shells with no net spin were tried only on dangling bonds in a covalent crystal, or where some moments had turned over by themselves. Holes on separate anions were mostly tried only with parallel spins, so their net spin is undecided.", "known_error": "Against 60 measured levels of pairs, most of them in Si and none a deep one in an oxide, this method's HSE06 missed by 0.09 eV on average and by at most 0.42, so close levels or spins may be in the wrong order, and 14 of the 60 came out metastable or at or beyond a band's edge. Against 18 measured binding energies HSE06 missed by 0.21 eV on average and by at most 0.74, nearly always binding too strongly. Other functionals' values weren't checked against measurements. Levels in wide-gap oxides and nitrides are probably less sure, since they move with the share of exact exchange. The large cell moved about 95% of r²SCAN's levels and bindings by 0.09 eV or less, though it tends to move a layered host's further. Searching 61 defects again, with three times the random moves, found a lower state in HSE06 for 5 of them, by 0.2 to 0.5 eV, and at 7 of 183 stable charges.", "definitions": "The two parts are nearest neighbours of their kinds of site, and an interstitial lies beside its partner or on an atom beside it. A binding energy is the separate parts' energy less the pair's, so it's positive where they attract. At a fixed charge the parts share it in the cheapest way that their counted states allow, which may leave a hole (h⁺) or an electron (e⁻) to the crystal. At a given Fermi level each has its own stable charge, and electrons come and go at that level. A neutral defect is the lowest of its neutral state and its charged ones with their carriers given to the crystal, at the band's edge or self-trapped. Each charge has the lowest sites, shape and spin that were found for it, so a level may join states on unlike sites. Levels are thermodynamic. Stable charges, structures and unlabelled values are HSE06's. A level at or just beyond an edge is of a localised state, and may lie inside the real gap, above all where HSE06's is too narrow. Another functional's values are for the same charges, from its own valence band, and may lie outside its own gap. They're left out where no such state was obtained in it, or its lowest isn't counted. A state isn't counted if a carrier has over 30% of its weight spread on the far half of the atoms, so shallow, hydrogen-like levels are missing, and such a donor or acceptor shows as charged across the gap. Nor is one in which the host breaks down at an extreme charge, by joining its anions with more holes than the parts bring or by further atoms leaving their sites, though most that have a milder charge's shape do count, as do most pairs with v_O at +2. Such states weren't searched in full. A state's energy is its cell's less the perfect cell's, with its electrons exchanged at the valence band's top and no reservoir for its atoms. Its nearest atoms are in Å from its middle. An atom's moment is the spin in its share of the cell, which can be a neighbour's dangling bond's. A small v is a vacancy.", "notes_with_values_in_HSE06_unless_they_name_another_method": ["Some of these results are doubtful; see the notes after them."], "band_gap_eV": {"HSE06": 3.14, "r2SCAN": 2.6}, "binding_energies": {"at_fixed_charge": [{"reaction": "C_Si(0) + F_i(+1) → C_Si–F_i(+1)", "binding_eV": {"HSE06": 1.2, "r2SCAN": 1.27, "r2SCAN_in_the_large_cell": 1.23}}, {"reaction": "C_Si(0) + F_i(-1) → C_Si–F_i(-1)", "binding_eV": {"HSE06": -0.2, "r2SCAN": -0.18, "r2SCAN_in_the_large_cell": -0.2}}], "by_fermi_level_in_HSE06": [{"fermi_level": "the valence band's top", "reaction": "C_Si(0) + F_i(+1) → C_Si–F_i(+1)", "binding_eV": {"HSE06": 1.2}}, {"fermi_level": "mid-gap", "reaction": "C_Si(0) + F_i(-1) → C_Si–F_i(+1) + 2 e⁻", "binding_eV": {"HSE06": -0.06}}, {"fermi_level": "the conduction band's bottom", "reaction": "C_Si(0) + F_i(-1) → C_Si–F_i(-1)", "binding_eV": {"HSE06": -0.2}}], "between_neutral_defects_in_HSE06": {"binding_eV": {"HSE06": 1.22}, "with_their_carriers_in_the_crystal": ["F_i(-1)"]}}, "stable_charges_in_HSE06": [1, -1], "charge_transition_levels": [{"transition": "(+1/-1)", "above_valence_band_eV": {"HSE06": 1.64, "r2SCAN": 1.22, "r2SCAN_in_the_large_cell": 1.22}, "below_conduction_band_in_HSE06_eV": 1.5}], "levels_of_metastable_charges_between": [{"transition": "(+1/0)", "above_valence_band_eV": {"HSE06": 1.87, "r2SCAN": 1.44}, "below_conduction_band_in_HSE06_eV": 1.27}, {"transition": "(0/-1)", "above_valence_band_eV": {"HSE06": 1.42, "r2SCAN": 1.01}, "below_conduction_band_in_HSE06_eV": 1.72}], "parts_alone": {"C_Si": {"stable_charges_in_HSE06": [0], "charge_transition_levels": []}, "F_i": {"stable_charges_in_HSE06": [1, -1], "charge_transition_levels": [{"transition": "(+1/-1)", "above_valence_band_eV": {"HSE06": 0.94, "r2SCAN": 0.5, "r2SCAN_in_the_large_cell": 0.51}, "below_conduction_band_in_HSE06_eV": 2.2}]}}, "states": [{"method": "HSE06, with r²SCAN's change to the finer mesh in its energy", "charge": 2, "stable_for_fermi_levels_eV": null, "net_spin_μB": 1, "structure": "One F lies 0.99 Å from a 4-fold site of C, with 1 C at 1.44 Å and 1 Si at 1.69 Å. One C lies 0.61 Å from a 4-fold site of Si, with 3 C at 1.45 to 1.54 Å. Those two atoms are 2.22 Å apart. Of the host's other atoms, these have drawn apart: Si–C from 1.88 to 2.99 Å. Its largest moments, in μB, are 0.67 on C.", "energy_eV": {"HSE06": -415.378}, "of_which_Kumagai_Oba_correction_eV": 0.638}, {"method": "HSE06, with r²SCAN's change to the finer mesh in its energy", "charge": 1, "stable_for_fermi_levels_eV": [0.0, 1.64], "net_spin_μB": 0, "structure": "One C lies between the sites, with 2 C at 1.45 to 1.67 Å and 2 Si at 2.10 to 2.11 Å. One F lies 0.85 Å from a 4-fold site of C, with 1 Si at 1.62 Å. One C lies 0.35 Å from a 4-fold site of Si, with 3 C at 1.45 to 1.53 Å.", "energy_eV": {"HSE06": -416.387}, "of_which_Kumagai_Oba_correction_eV": 0.156, "nearest_atoms": ["C 0.06 0.03 0.84", "F 0.99 0.58 -1.00", "C -1.05 -0.61 0.16", "C -0.92 -2.08 -0.22", "C -2.27 0.24 -0.22", "Si 0.73 0.42 -2.59", "C -0.70 -0.41 2.26", "Si 2.07 -0.56 0.60", "Si 0.55 2.07 0.60", "Si 0.78 0.45 3.06", "C 2.30 1.32 -2.90"], "next_state_found": {"method": "HSE06, with r²SCAN's change to the finer mesh in its energy", "higher_by_eV": {"HSE06": 0.11}, "net_spin_μB": 0, "structure": "One F lies 0.85 Å from a 4-fold site of C, with 1 Si at 1.61 Å. One C lies 0.33 Å from a 4-fold site of Si, with 3 C at 1.46 to 1.53 Å. One C lies between the sites, with 2 C at 1.46 to 1.65 Å and 2 Si at 2.12 Å."}}, {"method": "HSE06, with r²SCAN's change to the finer mesh in its energy", "charge": 0, "stable_for_fermi_levels_eV": null, "net_spin_μB": 1, "structure": "One C lies between the sites, with 2 C at 1.48 to 1.61 Å and 2 Si at 2.12 to 2.13 Å. One F lies 0.85 Å from a 4-fold site of C, with 1 Si at 1.62 Å. One C lies 0.48 Å from a 4-fold site of Si, with 3 C at 1.48 to 1.55 Å. Its largest moments, in μB, are 0.60 on C.", "energy_eV": {"HSE06": -414.522}, "of_which_Kumagai_Oba_correction_eV": 0}, {"method": "HSE06, with r²SCAN's change to the finer mesh in its energy", "charge": -1, "stable_for_fermi_levels_eV": [1.64, 3.14], "net_spin_μB": 0, "structure": "One C lies on a 4-fold site of Si, with 4 C at 1.66 to 1.70 Å. One F lies between the sites, with 3 Si at 1.84 to 1.87 Å and 6 C at 2.23 to 2.30 Å. Those two atoms are 2.61 Å apart.", "energy_eV": {"HSE06": -413.105}, "of_which_Kumagai_Oba_correction_eV": 0.167, "nearest_atoms": ["C 0.00 -0.90 0.94", "F 0.00 0.90 -0.94", "C 0.00 -0.89 2.61", "C 0.00 -2.46 0.37", "C 1.43 -0.14 0.42", "C -1.43 -0.14 0.42", "Si -1.49 0.00 -1.57", "Si 1.49 0.00 -1.57", "Si 0.00 2.65 -1.59", "C 0.00 2.75 0.34", "C -1.61 1.82 -2.28", "C 1.61 1.82 -2.28", "C 0.00 -0.95 -2.31", "Si 1.51 1.75 0.94", "Si -1.51 1.75 0.94"], "next_state_found": {"method": "HSE06", "higher_by_eV": {"HSE06": 0.49}, "net_spin_μB": 0, "structure": "One F lies between the sites, with 2 Si at 1.75 Å and 7 C at 2.17 to 2.29 Å. One C lies on a 4-fold site of Si, with 4 C at 1.62 to 1.75 Å. Those two atoms are 2.17 Å apart."}}, {"method": "HSE06, with r²SCAN's change to the finer mesh in its energy", "charge": -2, "stable_for_fermi_levels_eV": null, "net_spin_μB": 1, "structure": "One C lies 0.52 Å from a 4-fold site of Si, with 3 C at 1.58 Å. One F lies between the sites, with 3 Si at 1.81 to 1.92 Å and 6 C at 2.26 to 2.35 Å. Those two atoms are 2.81 Å apart. Its largest moments, in μB, are 0.53 on C.", "energy_eV": {"HSE06": -409.023}, "of_which_Kumagai_Oba_correction_eV": 0.67}], "search": {"charges_tried": [-3, -2, -1, 0, 1, 2, 3], "r2SCAN_relaxations_in_the_small_cell": 435, "r2SCAN_relaxations_in_the_main_cell": 53, "HSE06_relaxations": 17}, "host_crystal": {"lattice": "relaxed in r²SCAN", "primitive_cell_Å": ["3.0775 0.0000 0.0000", "-1.5388 2.6652 0.0000", "0.0000 0.0000 10.0765"], "atoms_Å": ["Si 0.0000 0.0000 10.0762", "Si 0.0000 0.0000 5.0380", "Si 0.0000 1.7768 2.5194", "Si 1.5388 0.8884 7.5577", "C 0.0000 0.0000 1.8885", "C 0.0000 0.0000 6.9268", "C 0.0000 1.7768 4.4143", "C 1.5388 0.8884 9.4526"], "static_permittivity_in_r2SCAN_xx_yy_zz": [9.7, 9.7, 10.4], "supercells": {"small": {"atoms": 96, "nearest_image_Å": 10.7}, "main": {"atoms": 160, "nearest_image_Å": 12.3, "matrix": [[0, 4, 0], [2, -1, -1], [-5, -2, 0]], "k_point": [0.188, 0.145, 0.25]}, "large": {"atoms": 320, "nearest_image_Å": 15.9}}}, "notes_on_the_results": {"notes_with_values_in_HSE06_unless_they_name_another_method": ["C_Si–F_i(+1) has more of the host's atoms off their sites than at -1, so its further carriers may be held by the rearranged host as much as by the defect.", "C_Si–F_i(0) has more of the host's atoms off their sites than at -1, so its further carriers may be held by the rearranged host as much as by the defect.", "In r²SCAN, at some Fermi levels, the atoms of C_Si–F_i are lower as another defect of charge +3, which isn't counted. There: One C lies 0.86 Å from a 4-fold site of Si, with 2 C at 1.28 to 1.32 Å. One C lies 0.65 Å from a 4-fold site of Si, with 3 C at 1.28 to 1.55 Å. One F lies 0.41 Å from a 4-fold site of C, with 3 Si at 1.88 to 2.32 Å."]}, "run_times": ["search of many r²SCAN relaxations, four at a time, in the small cell, 10 runs (96 to 97 atoms): 631 to 1,334 s each on 16 vCPUs (AMD EPYC).", "r²SCAN relaxation, in the main cell, 54 runs: 27 to 256 s each on 8 vCPUs (AMD EPYC, Intel Xeon).", "HSE06 band edges, in the primitive cell (8 atoms): 8 s on 32 vCPUs (AMD EPYC).", "r²SCAN band edges, in the primitive cell, 2 runs (8 atoms): 6 to 10 s each on 32 vCPUs (AMD EPYC).", "HSE06 relaxation, in the main cell, 18 runs: 5 to 10 s each on one H100.", "r²SCAN single point, in the main cell on 2×2×2 k-points, 28 runs: 23 to 92 s each on 16 vCPUs (AMD EPYC, Intel Xeon).", "r²SCAN single point, in the main cell, 10 runs: 20 to 47 s each on 8 vCPUs (AMD EPYC, Intel Xeon).", "r²SCAN relaxation, in the large cell: 31 s on 32 vCPUs (AMD EPYC).", "r²SCAN relaxation, in the large cell, 2 runs: 5 to 6 s each on one H100."]}